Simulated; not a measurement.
{"formula": "CuAgZn", "space_group": "C2/m", "property": "orbital make-up of the electronic states", "method": {"name": "r²SCAN, with Löwdin's projections of the states", "program": "our DFT code", "known_error": "In our tests on 61 crystals, our DFT code and VASP agreed within 0.05 eV on a centre and 1 point on a share nine times in ten, but another choice of orbitals often changes a share by 10 to 60% of itself, and typically moves a centre by 0.1 eV, or by 0.3 for an early metal's d and 0.7 for a metal's p."}, "notes": ["Our DFT code projects the states on free atoms' orbitals, made orthogonal by Löwdin's method, and our own script averages over energy, so counts and shares are approximate.", "A shell's centre is the mean energy of the middle 80% of its filled states, over all its element's atoms, and its marks are the means around their 10% and 90% points. Its count includes its share of the bonds, so a formally empty shell has one too.", "In our tests against measurement (in arXiv:1505.05245 and arXiv:2007.11150), r²SCAN put the d states of Zn and Cd 1.6 to 3.2 eV too high.", "Energies are from the Fermi level, and states are counted down to −12 eV, or −17 for Zn 3d. A shell may have gaps between its marks, so its centre is a mean and needn't be a level. Weight in a distant band can pull a mark far out, and the centre too.", "Densities of states are of both spins, and are converged to about 5%, except beside narrow peaks and in dips. Those at the Fermi level are averaged over about 0.1 eV, so beside a steep edge they take in its tail."], "caution": "Some of these results are doubtful; see the notes after them.", "structure": {"cell": {"a": 8.691, "b": 3.75, "c": 5.543, "beta": 109.55}, "sites": [["Cu", "4i", 0.1584, 0, 0.075], ["Ag", "4i", 0.169, 0, 0.5965], ["Zn", "4i", 0.4925, 0, 0.2294]], "relaxed_in": "r²SCAN", "starting_structure": "a calculated one from the Alexandria database"}, "values": {"filled_shells": {"Cu 3d": {"electrons_per_atom": 9.8, "centre_eV": -2.98, "lower_mark_eV": -4.2, "upper_mark_eV": -2.3}, "Ag 4d": {"electrons_per_atom": 9.9, "centre_eV": -5.35, "lower_mark_eV": -6.7, "upper_mark_eV": -3.7}, "Zn 3d": {"electrons_per_atom": 10.0, "centre_eV": -7.74, "lower_mark_eV": -8.1, "upper_mark_eV": -7.0}}, "states_at_the_fermi_level_per_eV_per_atom": 0.27, "mean_states_per_eV_per_atom_in_ranges_from_the_fermi_level": {"−1.5 to 0 eV": 0.28, "−0.3 to 0 eV": 0.28, "0 to 0.3 eV": 0.26, "0 to 1.5 eV": 0.24}, "shares_at_the_fermi_level_percent": {"Cu 3d": 10, "Ag 4d": 5, "Zn 3d": 1, "the rest": 84}, "states_at_the_fermi_level_per_eV_per_atom_of_its_element": {"Cu 3d": 0.08, "Ag 4d": 0.041, "Zn 3d": 0.006}}, "ground_state": {"method": "r²SCAN", "program": "our DFT code", "energy_above_hull_meV_per_atom": 73, "magnetic_order": "none"}, "notes_on_the_results": {"notes": ["Within 1.5 eV of the Fermi level the density of states, per eV and atom and averaged over about 0.1 eV, is highest (0.31) at −0.90 eV. Within 1.5 eV of the Fermi level it is lowest (0.21) at the upper end of that range.", "The rest of the states lies in shells that aren't named, such as most elements' outer s, or in no orbital, as between the atoms. At the Fermi level it is so large that the named shells are a poor description. Most metals' empty p shells aren't projected on, so their neighbours' counts and shares take in part of that weight."]}, "run_times": {"this_property": ["Our DFT code, r²SCAN single point with density of states (6 atoms, 700 k-points, 4,693-point k-mesh for the density of states): 48 s on 16 vCPUs (Intel Xeon)."]}}